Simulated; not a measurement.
{"formula": "Co8Rh2Pt", "space_group": "C2/m", "property": "Bader charges", "method": {"name": "r²SCAN, with Bader's analysis of the density", "program": "our DFT code", "known_error": "In our tests on over 100 crystals, our DFT code's and VASP's mean charges of an element differed by 0.01 e in the median, and by about 0.3 e at most, in perchlorates, where our DFT code's match a calculation with all the electrons."}, "notes": ["Sites are numbered by element in the order of the structure's list, and are given only where an element's atoms differ by 0.05 e or more.", "A Bader charge is not an oxidation state: in a salt it's usually smaller, and in an alloy it also counts how the atoms share the space.", "Our own script averages the atoms' charges, and gives any maximum of the density on a bond between two like atoms of a non-metal or metalloid to those atoms.", "Electrons between the atoms, as in an electride, count as an atom's unless the density has a maximum there.", "The values leave out spin–orbit coupling.", "The remaining notes are on the crystal's structure and ground state.", "r²SCAN puts the magnetic metals Cr, Fe and Co too low in energy beside many of their compounds, so one that has been made can seem unstable, most of all where that element is among its competing phases.", "The magnetic orders were compared without spin–orbit coupling, which is strong on Rh, and can change which is lowest.", "r²SCAN can give a metal moments that are too large, or that the real one lacks, and can choose the wrong order."], "structure": {"cell": {"a": 13.078, "b": 3.637, "c": 5.792, "beta": 106.04}, "sites": [["Co", "4i", 0.0875, 0, 0.4586], ["Co", "4i", 0.1818, 0, 0.9093], ["Co", "4i", 0.3614, 0, 0.8203], ["Co", "4i", 0.4566, 0, 0.282], ["Rh", "4i", 0.2749, 0, 0.3568], ["Pt", "2a", 0, 0, 0]], "relaxed_in": "r²SCAN", "starting_structure": "a calculated one from the Alexandria database"}, "values": {"mean_charges_e": {"Co": 0.23, "Rh": -0.47, "Pt": -0.95}, "charges_of_unlike_sites_e": {"Co1": 0.2, "Co2": 0.23, "Co3": 0.3, "Co4": 0.21}, "mean_basin_volumes_Å3": {"Co": 10.6, "Rh": 15.0, "Pt": 17.5}}, "ground_state": {"method": "r²SCAN", "program": "our DFT code", "energy_above_hull_meV_per_atom": 41, "magnetic_order": "ferromagnetic"}, "run_times": {"this_property": ["Our DFT code, r²SCAN single point with Bader charges (11 atoms, 768 k-points, spin-polarised): 64 s on 16 vCPUs (AMD EPYC)."]}}